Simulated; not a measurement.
{"step": "CH3CH(CH3)NCCHN* → CH3C(CH3)NCCHN* + H*", "face": "CoSi(100)", "about": "Part of a network of reactions for the thermal atomic layer deposition of CoSi on itself. The slab was cut from the crystal at rev-vdW-DF2's lattice (a = 4.419 Å), and is 7.5 Å thick, with its lowest 50% of atoms held and Co and Si outermost. In rev-vdW-DF2 it had the lowest surface energy, by only 1 to 3%, of 29 endings of 6 low-index faces that aren't polar, each in its smallest cell, at chemical potentials midway between those of the film's equilibria with its two neighbouring solids. In rev-vdW-DF2's tests of this slab with Cl, CO and an adatom, a finer k-mesh than the energies' moved an energy of adsorption by up to 0.008 eV (0.5%), a wider cell (where the site was the same) by 0.005 eV (0.3%), and more held layers by 0.01 eV (0.7%), where the percentages are of those energies' mean size. The clean slab has no moment in rev-vdW-DF2, but r²SCAN+rVV10 has a magnetic state that is 20 meV an atom lower, which isn't used.", "method": "Plane-wave PAW DFT in our DFT code. rev-vdW-DF2 made the structures and vibrations, from starts that learned potentials proposed, and r²SCAN+rVV10, optB88-vdW and RPBE are single points on those structures. optB88-vdW is close kin to rev-vdW-DF2, so their agreement shows little, and RPBE has no dispersion, so it binds large fragments too weakly. A star marks what is adsorbed. Each fragment is alone in its cell on a clean face, where a film that grows is crowded and rough. Energies are electronic, with no zero-point energy unless they say so. The slab is Co48Si48, with its lowest 48 atoms held, in a cell of 1.17 nm² by 25 Å, with a dipole correction. Its k-mesh is 2×2 shifted for structures and 3×3 for energies, which are extrapolated from a Gaussian smearing of 0.2 eV. Each energy had a search for lower electronic states. rev-vdW-DF2's also tested for a magnet, and the other methods have spin only where it found one. Wavenumbers are with the slab held still, so by the reduced mass the stretch of a bond to one of its atoms is too low, by up to about half where that atom is much the lighter. Reactants and products are each at their lowest found, and apart, from runs that aren't among those timed here. Atoms count as bonded within 1.22 times the sum of their covalent radii plus 0.1 Å, and hollows of different stacking aren't told apart.", "search": "The learned potential PET-MAD began 18 scans and 40 guesses with the bonds half made, and refined the lowest, which it also tried at 24 other places. Another learned potential climbed from 32 copies of the lowest tops. DFT tried 1 of the lowest paths, and a lower one may exist. Moves between sites and conformers are taken to be faster than the step. One calculator jumped between all these structures, which is the likely cause of any warning on its trajectory's energy.", "known_errors": ["Against 15 barriers of small molecules on Ru, Rh, Ir and NiAl, derived from measurements (three are those of functionals that match molecular beams, one of them RPBE), the mean absolute error was 0.41 eV (46% of the mean size) in rev-vdW-DF2, 0.50 (55%) in r²SCAN+rVV10, 0.35 (39%) in optB88-vdW and 0.16 (18%) in RPBE. On average rev-vdW-DF2 put the 7 from the gas 0.56 eV (77%) too low, the 5 splittings on the surface 0.29 eV (31%) too low and the 3 recombinations 0.28 eV (22%) too high. In rev-vdW-DF2, 29 differences between them of over 0.2 eV (0.87 on average) were 58% off, and 86% had the right sign. So rev-vdW-DF2 missed our pass mark (0.2 eV and 25%, with differences under 50% off and 85% right in sign). RPBE met it. Trends between faces are barely tested. No measured case had a halogen, a precursor or a large ligand, or was on Mo or a silicide.", "A random 162 steps were searched again on PET-MAD alone, about three times as hard and from another seed. In rev-vdW-DF2 its top was over 0.1 eV lower (about 14% of a typical barrier) in 24, and that much higher in 11. Only 10 of the lower ones were converged saddles that lead to the products, and those were at most 0.5 eV lower.", "As a test of the program alone, VASP made r²SCAN+rVV10 single points on the same structures for 1099 steps of smaller fragments without spin. Its barriers differed from our DFT code's by a mean 0.004 eV (0.6% of their mean size), and by at most 0.03."], "outcome": "The top is a saddle that was converged on DFT's forces, with a negative curvature along its mode. DFT relaxations from its two sides gave the structures before and after it. Those could stop at 0.05 eV/Å, so either may be a shelf and no true minimum.", "top_above_the_reactants_eV": {"rev-vdW-DF2": 1.0, "r²SCAN+rVV10": 0.98, "optB88-vdW": 1.13, "RPBE": 1.2, "range": "0.22 eV, 20% of their mean size (0.15 eV without RPBE)"}, "reaction_energy_eV": {"rev-vdW-DF2": 0.51, "r²SCAN+rVV10": 0.49, "optB88-vdW": 0.61, "RPBE": 0.68, "range": "0.19 eV, 33% of their mean size (0.12 eV without RPBE)", "signs": "agree"}, "rates": {"about": "By transition-state theory, at kT/h over the highest in free energy of the top and the two sides, with no tunnelling, diffusion or count of equivalent paths. Where two fragments meet, a constant is per site, and is to be multiplied by both coverages. The adsorbate's atoms vibrate harmonically on a rigid slab, with imaginary modes and those under 50 cm⁻¹ raised to that, which understates the entropy of what is loosely bound.", "°C": [200, 300, 400], "forward": {"rev-vdW-DF2_zero_point_change_to_the_top_eV": -0.17, "rev-vdW-DF2_prefactor_over_the_top_at_300_°C_per_s": "1.7e+12", "log10_rate_constant_per_s": {"rev-vdW-DF2": [3.2, 4.9, 6.0], "r²SCAN+rVV10": [3.5, 5.1, 6.2], "optB88-vdW": [1.9, 3.7, 5.1], "RPBE": [1.2, 3.2, 4.6], "range": [2.3, 1.9, 1.6], "range_without_RPBE": [1.6, 1.4, 1.1]}}, "backward": {"rev-vdW-DF2_zero_point_change_to_the_top_eV": -0.01, "rev-vdW-DF2_prefactor_over_the_top_at_300_°C_per_s": "9.1e+12", "log10_rate_constant_per_s": {"rev-vdW-DF2": [7.8, 8.7, 9.4], "r²SCAN+rVV10": [7.8, 8.7, 9.4], "optB88-vdW": [7.5, 8.5, 9.2], "RPBE": [7.5, 8.5, 9.2], "range": [0.3, 0.2, 0.2], "range_without_RPBE": [0.3, 0.2, 0.2]}}}, "in_rev-vdW-DF2": {"apart": {"CH3CH(CH3)NCCHN*": "N to 1 Si; C to 1 Co (×2); N to 1 Co and 1 Si", "CH3C(CH3)NCCHN*": "C to 1 Co (×2); N to 1 Co and 1 Si (×2); C to 2 Co and 1 Si", "H*": "H to 1 Co and 1 Si"}, "along_the_path": {"before": {"eV_against_the_top_on_the_structures_mesh": -0.78, "parting_C5–H6_Å": 1.11, "bonded": "N to 1 Co and 1 Si (×2); C to 2 Co and 1 Si; C to 1 Co"}, "top": {"eV_against_the_top_on_the_structures_mesh": 0.0, "parting_C5–H6_Å": 1.68, "bonded": "C to 1 Co (×2); H to 1 Co; N to 1 Co and 1 Si (×2); C to 2 Co and 1 Si"}, "after": {"eV_against_the_top_on_the_structures_mesh": -0.2, "parting_C5–H6_Å": 2.58, "bonded": "C to 1 Co (×2); H to 2 Co; N to 1 Co and 1 Si (×2); C to 2 Co and 1 Si"}}, "at_the_top": {"bonds_to_the_slab_Å": {"C5–Co(s)": [2.11], "H6–Co(s)": [1.5], "N11–Si(s)": [1.85], "N11–Co(s)": [2.05], "C12–Co(s)": [1.98, 2.17], "C12–Si(s)": [2.29], "C13–Co(s)": [2.08], "N15–Si(s)": [1.78], "N15–Co(s)": [2.05]}, "own_bonds_Å": {"C1–C5": 1.51, "C5–C7": 1.52, "C5–N11": 1.41, "N11–C12": 1.47, "C12–C13": 1.44, "C13–N15": 1.36}, "bader_charge_e": -2.02, "bader_charges_e": {"C1": 0.03, "C5": 0.32, "C7": 0.03, "N11": -1.33, "C12": -0.14, "C13": 0.39, "N15": -1.42}, "work_function_eV": {"clean": 4.79, "with_it": 4.04}, "d_band_centre_of_the_bonded_atoms_when_clean_eV": -1.15, "largest_move_of_a_slab_atom_Å": 0.25, "wavenumbers_cm-1": "632i 92 141 171 235 247 257 271 301 323 370 401 424 445 490 506 524 574 721 781 834 878 925 984 1020 1066 1150 1201 1228 1241 1305 1353 1369 1418 1422 1441 1441 1967 2927 2931 2999 3003 3025 3030 3031", "structure_Å": "C1 0.00 0.00 2.94; H2 -0.91 -0.18 2.35; H3 -0.02 -0.65 3.83; H4 -0.01 1.04 3.28; C5 1.26 -0.27 2.14; H6 1.45 1.21 1.37; C7 2.54 -0.14 2.95; H8 2.62 0.86 3.39; H9 3.43 -0.31 2.32; H10 2.54 -0.89 3.76; N11 1.25 -1.35 1.24; C12 0.27 -2.39 0.89; C13 -0.66 -2.96 1.82; H14 -0.85 -2.52 2.81; N15 -1.37 -4.06 1.44; Co(s) 1.33 0.37 0.13; Si(s) 2.54 -1.82 -0.01; Co(s) 0.83 -3.30 -0.78; Si(s) -0.31 -1.03 -0.86; Co(s) -1.73 -2.58 0.08; Si(s) -0.71 -4.96 0.05"}}, "run_times": ["a search for a fragment's poses with the learned potential PET-MAD (111 atoms): 1,465 s on 16 vCPUs (Intel Xeon).", "a search for a step's saddles with the learned potential PET-MAD (111 atoms): 565 s on 16 vCPUs (AMD EPYC).", "rev-vdW-DF2 search for a saddle and its ends in our DFT code, with the learned potential PET-MAD choosing the steps (111 atoms): 456 s on 16 vCPUs (AMD EPYC).", "rev-vdW-DF2 relaxation of a slab in our DFT code (96 atoms): 26 s on 16 vCPUs (AMD EPYC).", "rev-vdW-DF2 single point on a slab in our DFT code, with a search for lower electronic states, 3 runs (96 to 111 atoms): 18 to 757 s each on 16 vCPUs (AMD EPYC).", "r²SCAN+rVV10 single point on a slab in our DFT code, with a search for lower electronic states, 2 runs (96 to 111 atoms): 158 to 173 s each on 16 vCPUs (AMD EPYC).", "optB88-vdW single point on a slab in our DFT code, with a search for lower electronic states, 2 runs (96 to 111 atoms): 42 to 83 s each on 16 vCPUs (AMD EPYC).", "RPBE single point on a slab in our DFT code, with a search for lower electronic states, 2 runs (96 to 111 atoms): 36 to 60 s each on 16 vCPUs (AMD EPYC).", "searches for saddles and their ends with a learned potential, and not DFT (111 atoms): 24 s on one shared H100.", "rev-vdW-DF2 force constants of an adsorbate by finite differences in our DFT code, 3 runs (111 atoms): 493 to 855 s each on 16 vCPUs (AMD EPYC, Intel Xeon)."]}